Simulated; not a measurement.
{"formula": "CeB6", "space_group": "Pm-3m", "property": "relaxed structure and ground state", "method": {"name": "PBE+D3", "program": "dft", "in_general": "The crystal is relaxed with density functional theory in a plane-wave PAW code, using PBE+D3, with spin. That is PBE, a GGA functional, with the D3(BJ) correction for dispersion forces. DFT starts from a learned potential's guess (PET-MAD or PET-OMat) where that lies near the starting structure, and from the starting structure too where the guess goes far. A few collinear magnetic orders are tried wherever a moment survives, and the relaxation keeps the starting symmetry unless such an order lowers it. All this is at 0 K, for perfectly ordered crystals, without zero-point energy, spin–orbit coupling or a Hubbard U."}, "notes": ["Ce's 4f electrons are in the valence. Functionals often place such levels poorly, and we haven't tested PBE+D3 on them."], "caution": "Some of these results are doubtful; see the notes after them.", "values": {"volume_Å3_per_atom": 9.73, "density_g_per_cm3": 5.0, "formation_energy_eV_per_atom": -0.518, "band_gap_eV": 0.0, "magnetic_order": "antiferromagnetic", "net_spin_moment_μB_per_formula_unit": 0.0, "largest_atomic_spin_moment_μB": 0.65}, "structure": {"cell": {"a": 4.084}, "sites": [["Ce", "1a", 0, 0, 0], ["B", "6f", 0.1983, 0.5, 0.5]], "relaxed_in": "PBE+D3", "starting_structure": "a measured one from the Crystallography Open Database", "before_relaxation": {"space_group": "Pm-3m", "cell": {"a": 4.141}, "sites": [["Ce", "1a", 0, 0, 0], ["B", "6f", 0.2011, 0.5, 0.5]]}}, "measured": ["Measured at 298 K: a = 4.141 Å (Tanaka and Ōnuki, Acta Crystallographica B, 2002; COD 2103136). The relaxed volume is 4.1% smaller. In the measured cell, the relaxed fractional coordinates put every atom within 0.02 Å of its measured place."], "notes_on_the_results": {"notes": ["Relaxed CeB₆: space group Pm-3m, 7 atoms in the primitive cell, 9.73 Å³ per atom, 5.00 g/cm³", "Neighbours: Ce has 24 B at 3.00 Å. B has 5 B (1 at 1.62 and 4 at 1.74 Å) and 4 Ce at 3.00 Å.", "Formation energy: −0.518 eV per atom, from fcc Ce (space group Fm-3m) and α-rhombohedral B (space group R-3m).", "Magnetism: undecided, since the lowest states are too close to rank with confidence. One has a net moment of 0.7 μB per formula unit, and the results here are for another, which is antiferromagnetic, with no net moment. Spins are opposed in 1/3 of the Ce–Ce pairs at 4.08 Å and in 2/3 at 5.78 Å. The spins form alternating (100) layers, 4.1 Å apart. The moments within atomic spheres, whose radii are about 0.4 of each atom's shortest bond and so grow with it, are Ce ±0.65 μB.", "This is the lowest state found from five collinear starts. On the structure relaxed from parallel spins, rougher runs with fewer k-points give the states these energies in meV per Ce, by the share of Ce–Ce pairs that are opposed: parallel, 0; this order (1/3 at 4.08 Å), +1.4; all at 4.08 Å, +6.8; 2/3 at 4.08 Å, +9.6. With the full k-points, and relaxed only where that promised a gain, this state lies 1.8 meV per Ce below parallel spins. This order promised next to none, so its structure is the one to which the parallel start relaxed. The list leaves out the state without moments, which lies at +13.6.", "Band gap (PBE+D3): none, so it is a metal. The density of states at the Fermi level, averaged over about 0.1 eV, is 0.81 per eV per atom."]}, "run_times": {"this_calculation": ["PBE+D3 single point, 9 runs: from 2 s (7 atoms, 500 k-points, light settings) to 21 s (7 atoms, 12×12×12 k-mesh, spin-polarised) on 4 vCPUs (Intel Xeon), summing to 2.0 min.", "PBE+D3 single point (14 atoms, 864 k-points, spin-polarised): 6 s on 16 vCPUs (AMD EPYC).", "PBE+D3 relaxation, 2 runs (7 atoms, 9×9×9 k-mesh, spin-polarised, 4 steps): 26 to 31 s each on 4 vCPUs (Intel Xeon).", "PBE+D3 single point with band energies (14 atoms, 864 k-points, bands at 160 k-points, spin-polarised): 16 s on 16 vCPUs (Intel Xeon).", "s-dftd3, D3 dispersion energies at several volumes (7 atoms): 1 s on 4 vCPUs (AMD EPYC).", "Together these used 18 vCPU-minutes."]}}